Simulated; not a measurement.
{"formula": "Ca3MgSc3Se8", "space_group": "R-3m", "property": "optical response and colour of a metal", "method": {"name": "r²SCAN", "program": "dft", "known_error": "In our tests on 21 metals, its reflectance near 633 nm missed the measured one by 4 percentage points in the median, but by 19 to 28 in copper, TiN and AuAl₂, and in an earlier test by 38 in VN."}, "notes": ["The spectrum is that of independent particles, without local fields or spin–orbit coupling. The free electrons' damping isn't calculated, but taken as 0.1 eV. The transitions between bands are smeared by 0.1 eV, and their lifetimes, which would smooth peaks and dips, are left out.", "A reflectance is a flat surface's at normal incidence, and the colour is that of its mirror reflection in daylight. They and ε are means over polarisations. The film is free-standing and has that mean ε, and the sunlight is AM1.5G. The sphere is far smaller than the wavelength, and a value for a range is a mean over photon energy.", "The lowest plasmon is taken as the first energy at which ε₁ rises through zero with an ε₂ under 2, or under 5 if that zero is sharp. The strongest peak of energy loss can lie far higher."], "structure": {"cell": {"a": 7.889, "c": 20.028}, "sites": [["Ca", "9d", 0.5, 0, 0.5], ["Mg", "3a", 0, 0, 0], ["Sc", "9e", 0.5, 0, 0], ["Se", "6c", 0, 0, 0.2564], ["Se", "18h", 0.1651, 0.8349, 0.5907]], "relaxed_in": "r²SCAN", "starting_structure": "a calculated one from the Alexandria database"}, "values": {"unscreened_plasma_energy_of_free_electrons_eV": 2.29, "least_unscreened_plasma_energy_over_polarisations_eV": 2.12, "polarisation_of_plasmon_and_onset": "across c", "lowest_plasmon_eV": 0.87, "interband_onset_eV": null, "width_of_clear_window_above_plasmon_eV": 0.05, "reflectance_percent": {"450 nm": 26, "550 nm": 21, "633 nm": 18, "650 nm": 18}, "permittivity_at_633_nm": {"ε1": 6.2, "ε2": 0.35}, "interband_ε2": {"0.5 eV": 0.19, "0.75 eV": 0.11, "1 eV": 1.0, "1.25 eV": 0.26, "1.5 eV": 0.14, "2 eV": 0.28, "3 eV": 3.1, "5 eV": 7.0}, "colour_CIELAB": {"L*": 53, "a*": 1, "b*": -9, "C*": 9}, "sunlight_absorbed_by_an_opaque_piece_percent": 78, "daylight_through_a_10_nm_film_percent": 85, "width_of_hyperbolic_range_eV": 0.0, "absorption_of_a_small_sphere_in_water_um2_per_um3": {"400 to 700 nm": 1.6, "700 to 1350 nm": 2.3}, "mean_interband_ε2_from_800_to_2500_nm": 0.35}, "ground_state": {"method": "r²SCAN", "program": "dft", "energy_above_hull_meV_per_atom": 49, "magnetic_order": "none"}, "notes_on_the_results": {"notes": ["The free electrons' plasma energy is 2.29 eV (2.4 across c and 2.1 along c). The plasmon is given for light polarised across c, where the crystal conducts best. With the transitions between bands, the lowest plasmon lies at 0.87 eV, where that polarisation's ε₁ rises through zero and ε₂, with the free electrons' part, is 1.5. By axis, the lowest plasmons are: 0.87 eV across c and 0.83 eV along c.", "Up to 8 eV, the mean ε₂ of the transitions between bands has local peaks of 1.0 at 1.0 eV, 8.9 at 3.3 eV, 9.4 at 5.6 eV and 6.5 at 7.3 eV. For light polarised across c, the ε₂ of the transitions between bands is already over 1 at 0.3 eV, the lowest energy that is looked at, so no onset is given. But it falls under 1 higher up. Counting only energies below 5 eV, it stays there longest from 1.06 eV, and that stretch ends at 2.78 eV. It stays under 1 from the plasmon up to 0.92 eV, which is a clear window of 0.05 eV, less than the transitions are smeared by.", "Between 0.5 and 5 eV, a small sphere of it in water absorbs with its most prominent peak at 0.73 eV, where its cross-section for each volume is 44 μm² per μm³ and ε is −3.5 + 1.5i for the polarisation that absorbs most. The sphere's plasmon needs ε₁ near −3.5 and a small ε₂.", "From 7.49 eV to 7.63 eV, ε₁ is negative for one polarisation and positive for another. But to count as hyperbolic it has to be larger in size than ε₂ in both, and no such range is 0.05 eV wide. Within that stretch it comes nearest at 7.58 eV, where ε is 0.28 + 5.9i across c and −0.39 + 7.3i along c.", "The remaining notes are on the crystal's structure and ground state.", "The ground state's Fermi level lies about 0.5 eV above a gap of about 1.4 eV, with 1 electron between them for every 15 atoms."]}, "run_times": {"this_property": ["r²SCAN single point with independent-particle optics (15 atoms, 6×6×6 k-mesh, 233 bands, k·p interpolation between the k-points): 4.1 min on 4 vCPUs (Intel Xeon)."]}}